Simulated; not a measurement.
{"formula": "Al2TeSCl2", "space_group": "Cm", "property": "spin–orbit splittings at the band edges", "method": {"name": "r²SCAN with spin–orbit coupling", "program": "dft", "known_error": "In our tests on 11 semiconductors with no atom heavier than tellurium, r²SCAN's split-off energies were typically 5% under the measured ones (in Carrier and Wei, arXiv:cond-mat/0403409), while its gaps are usually too narrow, and its spin splittings have had only one test against measurement (Sakano et al., arXiv:1205.3005)."}, "notes": ["The bands, and so the gap, were made self-consistent with spin–orbit coupling, with no atom moved.", "Coordinates of k are in the reciprocal axes of the conventional cell.", "The remaining notes are on the crystal's structure and ground state.", "The gap in r²SCAN+rVV10 is typically 20 to 30% too narrow, by our tests."], "structure": {"cell": {"a": 14.525, "b": 3.849, "c": 6.775, "beta": 118.33}, "sites": [["Al", "2a", 0, 0, 0], ["Al", "2a", 0.3582, 0, 0.1093], ["Te", "2a", 0.5644, 0, 0.2933], ["S", "2a", 0.8216, 0, 0.887], ["Cl", "2a", 0.0452, 0, 0.7474], ["Cl", "2a", 0.2938, 0, 0.3292]], "relaxed_in": "r²SCAN+rVV10", "starting_structure": "a calculated one from the Open Quantum Materials Database"}, "values": {"r²SCAN_gap_without_the_coupling_eV": 2.79, "r²SCAN_gap_with_the_coupling_eV": 2.73, "valence_top_at": "near k = (0.01, 0.01, 0)", "conduction_bottom_at": "Γ", "valence_spin_splitting_meV": 21, "valence_spin_splitting_coefficient_α_eV_Å": 0.62, "conduction_spin_splitting_meV": 0, "conduction_spin_splitting_coefficient_α_eV_Å": 0.14}, "ground_state": {"method": "r²SCAN+rVV10", "program": "dft", "energy_above_hull_meV_per_atom": 59, "magnetic_order": "none"}, "notes_on_the_results": {"notes": ["Without the coupling, neither edge is a threefold level that lies clear of the other bands, so no split-off energy is given.", "Spins at the valence edge: the band's two branches lie 21 meV apart. The edge lies 0.018 Å⁻¹ from Γ, where time reversal makes them meet, and 4.7 meV higher than the band there. Near Γ they part by 2αk, with a linear coefficient α of 0.62 eV Å along [0 1 0], 0.07 roughly along [1 0 1], and next to nothing at right angles to both. The spins keep mostly to one axis, roughly along [1 0 3]. Their component along it makes up 99% of their squared length, with each direction of k weighted by its splitting squared. Rashba's pattern makes up 43% of the spins' squared length, with the same weights.", "Spins at the conduction edge: the band's two branches lie within 1 meV of each other. Near Γ they part by 2αk, with a linear coefficient α of 0.14 eV Å along [0 1 0] and next to nothing across it. The spins keep mostly to one axis, roughly along [0 0 1]. Their component along it makes up 97% of their squared length, with each direction of k weighted by its splitting squared. Rashba's pattern makes up 61% of the spins' squared length, with the same weights."]}, "run_times": {"this_property": ["r²SCAN single point, 2 runs (6 atoms): 8 s (60 k-points) and 16 s (240 k-points) on 4 vCPUs (Intel Xeon).", "r²SCAN single point with band energies, 2 runs (6 atoms, 60 k-points): 13 s (bands at 39 k-points) and 15 s (bands at 125 k-points) on 4 vCPUs (Intel Xeon).", "r²SCAN+SOC single point with band energies (6 atoms, 60 k-points, with a search for the band edges over many further k-points): 17 s on 16 vCPUs (Intel Xeon).", "Together these used 8.0 vCPU-minutes."]}}